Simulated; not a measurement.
{"formula": "Nb4C2BiS", "space_group": "P-6m2", "property": "orbital make-up of the electronic states", "method": {"name": "r²SCAN, with Löwdin's projections of the states", "program": "our DFT code", "known_error": "In our tests on 61 crystals, our DFT code and VASP agreed within 0.05 eV on a centre and 1 point on a share nine times in ten, but another choice of orbitals often changes a share by 10 to 60% of itself, and typically moves a centre by 0.1 eV, or by 0.3 for an early metal's d and 0.7 for a metal's p."}, "notes": ["Our DFT code projects the states on free atoms' orbitals, made orthogonal by Löwdin's method, and our own script averages over energy, so counts and shares are approximate.", "A shell's centre is the mean energy of the middle 80% of its filled states, over all its element's atoms, and its marks are the means around their 10% and 90% points. Its count includes its share of the bonds, so a formally empty shell has one too.", "Energies are from the Fermi level, and states are counted down to −17 eV. A shell may have gaps between its marks, so its centre is a mean and needn't be a level. Weight in a distant band can pull a mark far out, and the centre too.", "Densities of states are of both spins, and are converged to about 5%, except beside narrow peaks and in dips. Those at the Fermi level are averaged over about 0.1 eV, so beside a steep edge they take in its tail.", "The rest of the states lies in shells that aren't named, such as most elements' outer s, or in no orbital, as between the atoms. Most metals' empty p shells aren't projected on, so their neighbours' counts and shares take in part of that weight.", "These states are calculated without spin–orbit coupling, which would split Bi 6p."], "values": {"filled_shells": {"Nb 4d": {"electrons_per_atom": 4.1, "centre_eV": -3.68, "lower_mark_eV": -8.9, "upper_mark_eV": -0.7}, "C 2p": {"electrons_per_atom": 3.2, "centre_eV": -4.79, "lower_mark_eV": -6.2, "upper_mark_eV": -3.4}, "Bi 6s": {"electrons_per_atom": 1.7, "centre_eV": -11.83, "lower_mark_eV": -13.7, "upper_mark_eV": -7.4}, "Bi 6p": {"electrons_per_atom": 3.3, "centre_eV": -3.81, "lower_mark_eV": -7.1, "upper_mark_eV": -0.9}, "S 3p": {"electrons_per_atom": 4.5, "centre_eV": -5.82, "lower_mark_eV": -7.5, "upper_mark_eV": -3.5}}, "states_at_the_fermi_level_per_eV_per_atom": 0.51, "mean_states_per_eV_per_atom_in_ranges_from_the_fermi_level": {"−1.5 to 0 eV": 0.39, "−0.3 to 0 eV": 0.47, "0 to 0.3 eV": 0.48, "0 to 1.5 eV": 0.69}, "shares_at_the_fermi_level_percent": {"Nb 4d": 79, "Bi 6p": 10, "C 2p": 4, "S 3p": 2, "Bi 6s": 1, "the rest": 4}, "states_at_the_fermi_level_per_eV_per_atom_of_its_element": {"Nb 4d": 0.81, "C 2p": 0.076, "Bi 6s": 0.032, "Bi 6p": 0.41, "S 3p": 0.094}}, "structure": {"cell": {"a": 3.362, "c": 12.482}, "sites": [["Nb", "2g", 0, 0, 0.3597], ["Nb", "2h", "1/3", "2/3", 0.1879], ["C", "2i", "2/3", "1/3", 0.2697], ["Bi", "1a", 0, 0, 0], ["S", "1d", "1/3", "2/3", 0.5]], "relaxed_in": "r²SCAN", "starting_structure": "a calculated one from the Open Quantum Materials Database"}, "ground_state": {"method": "r²SCAN", "program": "our DFT code", "energy_above_hull_meV_per_atom": 79, "magnetic_order": "none"}, "notes_on_the_results": {"notes": ["Within 1.5 eV of the Fermi level the density of states, per eV and atom and averaged over about 0.1 eV, is highest (0.88) at the upper end of that range. Within 1.5 eV of the Fermi level it is lowest (0.29) at −0.50 eV."]}, "run_times": {"this_property": ["Our DFT code, r²SCAN single point with density of states (8 atoms, 432 k-points, 2,904-point k-mesh for the density of states): 65 s on 4 vCPUs (Intel Xeon)."]}}